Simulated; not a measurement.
{"formula": "LaRhC2", "space_group": "Cc", "property": "electric field gradients and quadrupole couplings", "method": {"name": "r²SCAN", "program": "dft", "known_error": "In our tests on 74 crystals, 83 quadrupole couplings of various elements lay typically 10% from the measured ones, and within 25% four times in five, though small ones can be far off."}, "notes": ["The gradients are for atoms at rest. Vzz is the tensor's principal value of largest size. A coupling is the size of eQVzz/h, for the isotope's tabulated quadrupole moment Q (Stone, IAEA, INDC(NDS)-0833, 2021). A site's number counts its element's sites in the structure's order."], "caution": "Some of these results are doubtful; see the notes after them.", "structure": {"cell": {"a": 5.622, "b": 5.641, "c": 7.835, "beta": 102.23}, "sites": [["La", "4a", 0, 0.0757, 0], ["Rh", "4a", 0.0599, 0.4221, 0.6878], ["C", "4a", 0.3364, 0.177, 0.7747], ["C", "4a", 0.4816, 0.0843, 0.9181]], "relaxed_in": "r²SCAN", "starting_structure": "a guess, made by putting other elements into another crystal's structure, and relaxing or resizing it with learned potentials"}, "values": {"sites": {"La": {"Vzz_1e21_V_per_m2": 5.1, "asymmetry": 0.6, "Vzz_axis": "at 76° to its shortest bond (to C)", "isotope": "139La", "quadrupole_coupling_size_MHz": 25.4, "highest_NQR_line_MHz": 5.23}, "Rh": {"Vzz_1e21_V_per_m2": 19.5, "asymmetry": 0.15}, "C1": {"Vzz_1e21_V_per_m2": -3.36, "asymmetry": 0.49}, "C2": {"Vzz_1e21_V_per_m2": -3.62, "asymmetry": 0.72}}}, "ground_state": {"method": "r²SCAN", "program": "dft", "energy_above_hull_meV_per_atom": 0, "magnetic_order": "none"}, "notes_on_the_results": {"notes": ["At Rh, C1 and C2, a coarser mesh of k-points may change the gradient by up to a quarter, or by 0.04 × 10²¹ V/m² where it is small.", "The remaining notes are on the crystal's structure and ground state.", "The ground state's bands, in r²SCAN, touch or overlap only slightly, and that functional can close a real gap."]}, "run_times": {"this_property": ["r²SCAN single point with electric field gradients, 2 runs (8 atoms): 14 s (1,536 k-points) and 29 s (3,528 k-points) on 16 vCPUs (AMD EPYC)."]}}